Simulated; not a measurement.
{"formula": "HgZnS2", "space_group": "P-4m2", "property": "point defect", "of": {"defect": "Hg vacancy"}, "method": {"name": "HSE06 supercell at one k-point, with the atoms held where r²SCAN left them after a search in PBEsol, and corrected for its size", "program": "VASP 6.6.1, with our DFT code for the band gap and the permittivities, and pydefect 0.10.1 for the correction"}, "notes": ["Charges from +4 to −2 were calculated, in a supercell of 48 atoms whose images lie 10.6 Å apart. There, at one mean-value k-point, away from Γ, VASP relaxed 30 defect structures with PBEsol, and then, with r²SCAN, the best at each charge that the defect held. A relaxation stops, often at its first step in the second functional, once it is predicted to gain under 4 meV more in the first or 8 meV in the second, and that gain is counted. One that runs out of steps may have up to 50 meV left. The size correction (after Kumagai and Oba) uses a static permittivity of 11.9 to 17.4 by axis.", "At a charge of 0 or above, the vacancy's holes can bond the anions around it in many ways. So further starting structures brought those anions together, or moved one towards the empty site. The most promising new structures, if any, were also relaxed in r²SCAN, and count where it finds them clearly lower. A still lower one isn't ruled out.", "Only the nearest neighbours are listed, so longer bonds may be left out."], "caution": "Some of these results are doubtful; see the notes after them.", "values": {"host_band_gap_eV": 1.54, "stable_charges": [2, 0, -2], "further_charges_may_be_stable": true, "transition_levels": [{"charges": "+2/0", "above_valence_band_eV": 0.55, "below_conduction_band_eV": 0.99}, {"charges": "0/-2", "above_valence_band_eV": 0.72, "below_conduction_band_eV": 0.82}]}, "structure": {"cell": {"a": 3.963, "c": 5.744}, "sites": [["Hg", "1a", 0, 0, 0], ["Zn", "1c", 0.5, 0.5, 0.5], ["S", "2g", 0, 0.5, 0.28]], "relaxed_in": "r²SCAN", "starting_structure": "a calculated one from the Open Quantum Materials Database"}, "ground_state": {"method": "r²SCAN", "program": "our DFT code", "energy_above_hull_meV_per_atom": 34, "magnetic_order": "none"}, "notes_on_the_results": {"notes": ["VASP then ran HSE06 on five of the defect's structures and on the perfect cell, with the atoms held. Those are the states that were stable in r²SCAN or might become so, and the hybrid hasn't tested any other charge. The valence-band top is the perfect cell's highest level, moved by r²SCAN's step from its k-point to the true top, and the gap of 1.5 eV is HSE06's by our DFT code. These values leave out spin–orbit coupling, which narrows the ground state's gap by 0.02 eV.", "As the Fermi level rises through the gap, the defect's charge goes from +2 to 0, then −2. (+2/0) lies 0.55 eV above the valence-band top and 0.99 eV below the conduction-band bottom. It takes more than one electron at once, and there the charge +1 lies at most 0.55 eV higher (which is what a free hole adds to the charge of 0), so the size of any negative U isn't known. (0/−2) lies 0.72 eV above the valence-band top and 0.82 eV below the conduction-band bottom. It takes more than one electron at once (negative U), and there the charge −1 lies 0.37 eV higher.", "Counting from the valence-band top, the study from r²SCAN's energies, in the same gap, has (+2/0) at 0.44 eV; (0/−2) at 0.60 eV.", "At a charge of −2, its 4 nearest S (at first 2.55 Å away) move about 0.2 Å inwards. At a charge of 0, its 4 nearest S (at first 2.55 Å away) move by 0.2 to 0.6 Å inwards, and two S have formed a bond of 2.12 Å. At a charge of +2, one S atom nearby moves 2.9 Å, into the empty site, and then has 2 S at 2.09 Å.", "The study in r²SCAN has these doubts, which the hybrid hasn't tested. With the Fermi level at the valence-band top, Zn on Hg's site and a distant vacancy of Zn together cost 0.7 eV less, so there this vacancy may turn into such a pair.", "The remaining notes are on the crystal's structure and ground state.", "Learned potentials relaxed some other structures of this formula and put them higher, and DFT didn't calculate them, so one may still be lower.", "Without spin–orbit coupling, a narrow gap in r²SCAN of a compound of Sb, Te, Hg or Tl can be too wide as well as too narrow."], "on_the_method": {"known_error": "This sort of defect wasn't checked systematically, but donors' levels deeper than 0.1 eV were 0.3 eV from measured ones on average, and anion vacancies' 0.5 eV."}}, "run_times": {"this_property": ["Our DFT code, r²SCAN single point (4 atoms, 96 k-points): 6 s on 4 vCPUs (AMD EPYC).", "Our DFT code, HSE06 single point with band energies (4 atoms, 245 k-points, bands at 2 k-points): 23 s on 16 vCPUs (AMD EPYC).", "Our DFT code, r²SCAN single point with band energies (4 atoms, 216 k-points, bands at 4 k-points): 6 s on 4 vCPUs (AMD EPYC).", "Our DFT code, r²SCAN DFPT Γ-point phonons, permittivity and Born charges with their ground state (4 atoms, 256 k-points, 864-point k-mesh for the density and further k-points of its own for the field's response): 69 s on 4 vCPUs (AMD EPYC).", "pydefect, finite-size charge corrections, 40 runs: 2 to 4 s each on 4 vCPUs (AMD EPYC), summing to 92 s.", "Its runs, timed or not, include those on the perfect crystal, and the semilocal search for the defect's structures."]}}